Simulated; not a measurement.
{"material": "amorphous SiO₂/largely crystalline HfO₂ with an oxide layer of 75% Ho and 25% Nb", "family": "dipole layers between amorphous silica and largely crystalline hafnia", "design": {"dopant": "Nb", "codopant": "Ho", "share": 75}, "added_cations_1e14_per_cm2": {"Ho": 5.44, "Nb": 1.81}, "method": "Learned potentials made this structure. NEP89 quenched the two films, and PET-MAD relaxed them, and then, with every mass set to 25 u, melted the middle of the stack at 5000 K, held it at 3200 K for 4.5 ps, cooled it to 1400 K in 9 ps and then to 100 K, and relaxed it. r²SCAN in our DFT code at 500 eV (PAW, Γ point, dipole correction) then relaxed it for up to 12 steps, towards 0.12 eV/Å. Atoms tagged 0 stayed where the potentials put them, and those tagged 2 moved as one body. The undoped stacks' and crystalline oxides' values were calculated beforehand in our DFT code, with the same PAW files. A threshold shift is the vacuum step of a blank, which is the same stack with a layer of HfO₂, less this stack's. The learned potential is poor for open 4f shells, so it melted Y in place of Ho, and only the DFT relaxation tells the two apart. There Ho is trivalent, with its 4f electrons held in the core, so their levels are left out of the gap.", "check_against_measurements": "This method missed its check: for six elements, differences between mean shifts were 0.32 V off, where 0.25 was allowed and predicting no change gives 0.44. That supports a large change's direction, and not its size. The other quantities are unchecked. No measured shift was compared for Ho. No measured shift was compared for Nb.", "limits": "There is no silicon channel, gate metal or fixed charge, and the layer was put at the interface by hand. The potentials have no explicit long-range electrostatics. PET-MAD's energies favour large dipoles more than r²SCAN's do, so it probably exaggerates differences between layers. The slab's free faces can set its gap. The melt's height is fixed by an assumed volume for each oxide, which the added thickness mostly repeats.", "note": "This is one small glass. Its step scatters from glass to glass by 0.6 to 1.2 V, depending on the layer, so only the mean of many is a prediction. A state's shares are as our DFT code divides it among the atoms, and another division would give other shares.", "caution": "Some of these results are doubtful; see the notes after them.", "zero_of_the_shifts": "The blank only adds HfO₂ to HfO₂, which should shift nothing, yet its vacuum step lies 0.26 ± 0.05 V from that of the stack with no layer, for an unknown cause. So the zero of these shifts is unsure by about that much, and those from the blank were mostly more negative than the measured ones.", "threshold_shift_of_all_cells_V": {"mean": -0.393, "standard_error": 0.077, "cells": 127, "mean_from_the_stack_with_no_layer": -0.137}, "r2SCAN": {"vacuum_step_hafnia_less_silica_eV": -0.604, "slab_gap_eV": 3.062, "highest_filled_state_shares": {"O": 0.94, "Si": 0.0, "Hf": 0.05, "Ho": 0.01, "Nb": 0.0}, "lowest_empty_state_shares": {"O": 0.33, "Si": 0.01, "Hf": 0.02, "Ho": 0.04, "Nb": 0.61}, "threshold_shift_V": -1.085, "largest_force_left_eV_per_angstrom": 0.716, "dopants": {"Ho": {"effective_coordination_number": 5.63, "oxygen_bond_angstrom": 2.271, "share_of_its_oxygens_on_Si": 0.47, "share_of_its_oxygens_on_Hf": 0.47}, "Nb": {"effective_coordination_number": 4.63, "oxygen_bond_angstrom": 1.903, "share_of_its_oxygens_on_Si": 0.33, "share_of_its_oxygens_on_Hf": 0.22}}, "Si_O_Si_bridges": 42, "oxygens_on_one_Si": 12, "O_O_bonds": 0}, "structure_from_the_learned_potentials": {"cell_angstrom": [10.5, 10.5, 29.0], "elements": "O O O O O O O O O Si O O Si Si O Si Si Si O O O O O O O Si O O O O O Si O O O O O O O O O O Si Si Si O Si O O O Si O O O Si Si O O Si Si Si O Si O Si Si O O Si O Si Si O Hf O O O O O O O Hf Hf O O O Hf Hf O Hf O O O Hf Hf O Hf O O O Hf O O O O O O Hf O O O O Hf O O Hf O Hf Hf O O O O Hf O Hf O O O O O Hf O Hf Hf O Hf Hf O Hf O Hf O O O Ho O Ho Ho Nb Ho O O O O O O Ho O O O O Ho O O Nb", "tags": "1001000100101011101011011101100011011110001100100000001011101111101100002221211212211121211222111111121212112122211111221221121112222212212221221111111111111111111111", "positions_angstrom": [[3.468, 6.647, 11.841], [7.977, 2.748, 6.685], [0.426, 9.484, 7.268], [1.429, 2.623, 13.459], [2.584, 2.646, 5.558], [4.185, 0.449, 6.019], [9.515, 9.741, 5.081], [1.451, 5.622, 9.604], [2.039, 4.202, 7.584], [7.746, 1.691, 7.881], [2.369, 8.96, 12.363], [6.371, 1.012, 7.424], [3.7, 8.273, 11.786], [0.568, 9.525, 5.641], [3.666, 2.502, 12.23], [5.409, 5.448, 9.423], [1.045, 4.313, 10.499], [9.56, 9.828, 8.055], [6.308, 9.914, 10.035], [1.297, 8.131, 5.144], [8.509, 6.102, 10.006], [4.107, 1.998, 9.611], [8.597, 4.931, 5.444], [8.273, 8.324, 11.487], [7.417, 1.952, 9.44], [2.493, 1.666, 9.274], [0.085, 3.268, 6.056], [7.852, 3.978, 13.105], [5.834, 7.082, 9.563], [8.351, 9.051, 7.3], [9.152, 0.88, 7.885], [5.559, 10.349, 6.677], [5.949, 1.834, 11.459], [9.678, 6.377, 12.521], [2.138, 6.81, 7.32], [3.978, 8.713, 10.241], [9.588, 9.522, 9.625], [8.122, 0.462, 11.469], [1.881, 3.083, 9.869], [9.245, 4.48, 8.028], [2.243, 1.184, 7.71], [7.773, 6.522, 7.395], [8.432, 6.708, 11.528], [2.963, 3.082, 13.63], [9.147, 3.828, 6.519], [1.614, 5.299, 5.261], [4.658, 2.77, 10.931], [8.038, 7.598, 5.058], [1.598, 0.23, 5.308], [6.657, 4.666, 8.655], [1.607, 3.85, 6.066], [4.051, 5.562, 8.578], [10.165, 6.702, 6.424], [6.602, 9.758, 5.537], [6.877, 0.854, 10.498], [1.216, 6.734, 5.984], [1.915, 6.643, 14.08], [1.531, 4.885, 12.003], [5.36, 8.7, 9.402], [2.69, 1.112, 6.141], [4.87, 3.31, 15.726], [10.103, 3.776, 10.911], [9.092, 9.657, 11.154], [4.55, 4.619, 16.613], [2.573, 5.799, 12.871], [8.066, 5.465, 8.575], [5.046, 4.344, 10.658], [10.316, 9.819, 12.153], [8.619, 6.443, 6.022], [5.19, 9.317, 7.909], [2.451, 5.576, 8.332], [8.099, 9.102, 5.688], [5.588, 3.92, 22.124], [4.119, 7.421, 23.512], [2.823, 2.174, 23.887], [4.128, 5.781, 19.948], [5.265, 9.17, 23.937], [6.951, 5.68, 20.206], [5.326, 6.624, 14.492], [8.118, 3.922, 21.934], [6.995, 6.29, 12.208], [6.705, 5.67, 22.415], [1.454, 2.173, 22.412], [4.682, 0.714, 18.81], [1.584, 5.638, 20.257], [5.117, 6.99, 17.667], [1.455, 9.172, 22.41], [0.623, 2.188, 18.415], [0.016, 2.17, 23.938], [8.418, 0.326, 19.869], [3.977, 8.822, 15.615], [2.824, 9.175, 23.884], [2.822, 5.676, 23.886], [4.118, 0.42, 23.514], [8.448, 3.95, 19.726], [7.078, 2.193, 20.265], [2.952, 4.021, 19.855], [5.002, 8.633, 12.661], [9.16, 1.742, 13.999], [4.687, 3.473, 19.076], [0.477, 5.576, 18.36], [2.868, 7.422, 21.927], [1.825, 3.908, 18.182], [5.263, 5.67, 23.937], [7.674, 7.646, 18.068], [8.073, 5.673, 23.891], [9.53, 9.205, 19.698], [10.065, 0.46, 15.196], [0.338, 3.923, 22.125], [9.503, 5.867, 19.767], [0.339, 7.423, 22.124], [0.017, 9.172, 23.937], [9.369, 7.422, 23.517], [9.481, 8.982, 15.186], [1.981, 2.2, 20.26], [6.066, 2.044, 18.422], [10.243, 1.469, 16.797], [2.849, 7.41, 19.746], [4.117, 3.92, 23.515], [8.119, 0.422, 21.933], [1.744, 9.068, 20.342], [8.075, 2.174, 23.892], [8.12, 7.421, 21.933], [8.504, 7.559, 16.255], [9.836, 3.912, 18.238], [6.706, 2.172, 22.417], [6.948, 9.138, 20.267], [9.625, 1.965, 19.787], [1.783, 0.562, 18.262], [2.868, 0.422, 21.928], [5.59, 0.422, 22.125], [9.371, 0.421, 23.516], [0.34, 0.422, 22.121], [1.454, 5.674, 22.411], [5.62, 5.336, 18.652], [5.265, 2.171, 23.942], [6.706, 9.172, 22.414], [2.946, 0.161, 19.72], [5.592, 7.421, 22.124], [9.368, 3.921, 23.519], [8.074, 9.174, 23.89], [8.442, 7.594, 19.899], [2.866, 3.922, 21.93], [0.016, 5.672, 23.94], [10.096, 6.635, 16.939], [5.853, 9.125, 18.163], [5.796, 2.21, 16.423], [3.617, 6.629, 16.13], [9.976, 3.957, 13.003], [6.69, 5.466, 13.882], [1.652, 0.562, 12.307], [7.349, 0.425, 18.188], [1.93, 0.54, 10.225], [5.779, 3.756, 14.409], [3.372, 4.653, 13.688], [2.188, 6.788, 17.921], [3.592, 2.541, 15.017], [7.047, 1.984, 13.643], [1.181, 10.312, 14.372], [5.854, 0.256, 14.198], [7.12, 3.948, 18.24], [4.069, 8.888, 19.373], [0.52, 8.258, 13.61], [7.974, 6.024, 15.076], [6.774, 8.692, 15.817], [5.42, 9.0, 14.529]]}, "structure_after_r2SCAN": {"cell_angstrom": [10.5, 10.5, 29.0], "elements": "O O O O O O O O O Si O O Si Si O Si Si Si O O O O O O O Si O O O O O Si O O O O O O O O O O Si Si Si O Si O O O Si O O O Si Si O O Si Si Si O Si O Si Si O O Si O Si Si O Hf O O O O O O O Hf Hf O O O Hf Hf O Hf O O O Hf Hf O Hf O O O Hf O O O O O O Hf O O O O Hf O O Hf O Hf Hf O O O O Hf O Hf O O O O O Hf O Hf Hf O Hf Hf O Hf O Hf O O O Ho O Ho Ho Nb Ho O O O O O O Ho O O O O Ho O O Nb", "tags": "1001000100101011101011011101100011011110001100100000001011101111101100002221211212211121211222111111121212112122211111221221121112222212212221221111111111111111111111", "positions_angstrom": [[3.666, 6.62, 11.831], [7.977, 2.748, 6.685], [0.426, 9.484, 7.268], [1.476, 2.565, 13.451], [2.584, 2.646, 5.558], [4.185, 0.449, 6.019], [9.515, 9.741, 5.081], [1.496, 5.626, 9.64], [2.039, 4.202, 7.584], [7.746, 1.691, 7.881], [2.523, 8.986, 12.368], [6.371, 1.012, 7.424], [3.844, 8.27, 11.805], [0.568, 9.525, 5.641], [3.644, 2.481, 12.131], [5.404, 5.424, 9.429], [1.136, 4.31, 10.558], [9.56, 9.828, 8.055], [6.426, 9.843, 9.981], [1.297, 8.131, 5.144], [8.7, 6.163, 9.88], [4.114, 1.932, 9.558], [8.597, 4.931, 5.444], [8.251, 8.218, 11.502], [7.439, 1.935, 9.45], [2.482, 1.642, 9.289], [0.085, 3.268, 6.056], [8.009, 3.463, 12.693], [5.872, 7.05, 9.55], [8.351, 9.051, 7.3], [9.152, 0.88, 7.885], [5.559, 10.349, 6.677], [5.907, 1.673, 11.422], [9.854, 6.352, 12.427], [2.138, 6.81, 7.32], [4.067, 8.713, 10.254], [9.551, 9.452, 9.607], [8.156, 0.387, 11.472], [1.936, 3.097, 9.854], [9.245, 4.48, 8.028], [2.243, 1.184, 7.71], [7.773, 6.522, 7.395], [8.605, 6.628, 11.43], [3.02, 2.98, 13.566], [9.147, 3.828, 6.519], [1.614, 5.299, 5.261], [4.682, 2.68, 10.881], [8.038, 7.598, 5.058], [1.598, 0.23, 5.308], [6.657, 4.666, 8.655], [1.607, 3.85, 6.066], [4.051, 5.562, 8.578], [10.165, 6.702, 6.424], [6.602, 9.758, 5.537], [6.921, 0.797, 10.477], [1.216, 6.734, 5.984], [2.269, 6.669, 14.063], [1.723, 4.856, 12.04], [5.42, 8.668, 9.378], [2.69, 1.112, 6.141], [5.144, 2.866, 15.339], [10.215, 3.799, 11.042], [9.078, 9.547, 11.144], [5.083, 4.174, 16.26], [2.799, 5.741, 12.869], [8.066, 5.465, 8.575], [5.075, 4.266, 10.637], [10.352, 9.651, 12.085], [8.619, 6.443, 6.022], [5.19, 9.317, 7.909], [2.451, 5.576, 8.332], [8.099, 9.102, 5.688], [6.185, 3.072, 21.595], [4.715, 6.572, 22.983], [3.42, 1.325, 23.358], [4.735, 4.907, 19.579], [5.862, 8.322, 23.408], [7.544, 4.804, 19.752], [5.691, 6.263, 14.12], [8.714, 3.073, 21.405], [7.214, 5.933, 11.941], [7.302, 4.822, 21.886], [2.051, 1.325, 21.883], [5.177, -0.037, 18.224], [2.198, 4.816, 19.73], [5.319, 6.383, 17.559], [2.052, 8.324, 21.88], [1.153, 1.354, 18.058], [0.613, 1.322, 23.409], [9.009, -0.464, 19.247], [4.757, 8.435, 15.646], [3.42, 8.327, 23.355], [3.418, 4.828, 23.357], [4.715, -0.428, 22.985], [8.997, 3.119, 19.217], [7.611, 1.35, 19.668], [3.528, 3.215, 19.352], [5.152, 8.643, 12.675], [9.295, 1.541, 14.222], [5.252, 2.728, 18.498], [1.054, 4.736, 17.859], [3.465, 6.574, 21.398], [2.377, 3.087, 17.691], [5.86, 4.821, 23.408], [8.052, 6.454, 17.681], [8.669, 4.825, 23.362], [10.059, 8.367, 18.973], [9.794, -0.16, 15.221], [0.935, 3.074, 21.596], [10.087, 5.047, 19.233], [0.936, 6.574, 21.595], [0.613, 8.324, 23.408], [9.966, 6.573, 22.988], [9.763, 8.24, 15.067], [2.543, 1.37, 19.752], [6.574, 1.288, 17.867], [10.306, 0.33, 16.966], [3.58, 6.616, 19.228], [4.714, 3.071, 22.986], [8.715, -0.426, 21.404], [2.32, 8.213, 19.784], [8.671, 1.326, 23.363], [8.716, 6.572, 21.404], [8.997, 6.619, 15.932], [10.388, 3.039, 17.748], [7.302, 1.324, 21.888], [7.582, 8.354, 19.732], [10.195, 1.201, 19.5], [2.34, -0.208, 17.729], [3.465, -0.426, 21.399], [6.187, -0.426, 21.596], [9.968, -0.428, 22.987], [0.936, -0.426, 21.592], [2.05, 4.825, 21.882], [6.194, 4.627, 18.21], [5.862, 1.323, 23.413], [7.303, 8.323, 21.885], [3.473, -0.628, 19.228], [6.189, 6.573, 21.595], [9.965, 3.073, 22.99], [8.671, 8.326, 23.361], [9.018, 6.766, 19.404], [3.462, 3.074, 21.402], [0.612, 4.824, 23.41], [10.646, 5.577, 16.28], [6.315, 8.392, 17.786], [6.125, 1.676, 15.792], [4.04, 6.172, 15.803], [10.063, 3.85, 13.159], [6.924, 4.894, 13.466], [1.57, 0.487, 12.368], [7.809, -0.365, 17.593], [1.875, 0.563, 10.27], [5.846, 3.305, 13.913], [3.475, 4.545, 13.776], [2.636, 6.098, 17.478], [3.714, 2.248, 14.83], [7.28, 1.485, 13.591], [0.993, 10.113, 14.34], [7.152, -0.559, 14.204], [7.66, 3.173, 17.706], [4.737, 8.227, 19.217], [0.713, 8.059, 13.448], [8.377, 5.211, 14.586], [7.252, 7.675, 15.626], [6.054, 8.421, 14.382]]}, "notes_on_the_results": {"known_limit": "Where our DFT code holds a lanthanide's 4f shell in the core, it uses pslibrary's PAW files with an added f projector. That projector was set by agreement with VASP, so a repeat in VASP isn't wholly independent. "}, "run_times": ["melt and quench of 2 cells with the learned potential PET-MAD, 64 runs (166 atoms): 2,017 to 4,886 s each on 4 vCPUs (AMD EPYC, Intel Xeon).", "r²SCAN relaxation in our DFT code, 128 runs (166 atoms): 128 to 1,450 s each on 16 vCPUs (AMD EPYC, Intel Xeon).", "HSE06 single point in our DFT code, 4 runs (166 atoms): 413 to 630 s each on 16 vCPUs (AMD EPYC)."]}